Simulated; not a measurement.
{"formula": "WMo3S8", "space_group": "P-6m2", "property": "piezoelectric response", "method": {"name": "r²SCAN+rVV10, from the Berry phases and stresses of strained cells, the Born charges and the vibrations at Γ, at 0 K, with the response to a field in r²SCAN", "program": "dft", "known_error": "In our tests of r²SCAN on three crystals like wurtzite, d₃₃ was 2 to 20% from the measured one, and a soft crystal's coefficients, or those whose electrons' and atoms' parts largely cancel, can be much further off."}, "notes": ["The coefficients are the independent ones of one domain, in Voigt's notation, with x along a and y in the plane of a and b. e is for a held strain, and d for a free crystal.", "The values leave out spin–orbit coupling."], "caution": "Some of these results are doubtful; see the notes after them.", "structure": {"cell": {"a": 3.172, "c": 24.897}, "sites": [["W", "1a", 0, 0, 0], ["Mo", "1b", 0, 0, 0.5], ["Mo", "2h", "1/3", "2/3", 0.2503], ["S", "2g", 0, 0, 0.1878], ["S", "2g", 0, 0, 0.3128], ["S", "2h", "1/3", "2/3", 0.0627], ["S", "2h", "1/3", "2/3", 0.4375]], "relaxed_in": "r²SCAN+rVV10", "starting_structure": "a calculated one from the Alexandria database"}, "values": {"largest_longitudinal_e_C_per_m2": 0.04, "largest_longitudinal_d_pC_per_N": 0.2, "largest_shear_d_pC_per_N": 0.5, "size_of_hydrostatic_d_pC_per_N": 0.0, "largest_longitudinal_g_mV_m_per_N": 1.9, "largest_thickness_coupling_k2_percent": 0.0, "largest_shear_thickness_coupling_k2_percent": 0.0, "largest_clamped_film_e31f_C_per_m2": 0.06, "largest_harvesting_figure_GPa": 0.0, "e_C_per_m2": {"e22": 0.04}, "d_pC_per_N": {"d22": 0.2}, "elastic_constants_GPa": {"C11": 239, "C12": 60.7, "C13": 10.3, "C33": 48.8, "C44": 15.6}}, "ground_state": {"method": "r²SCAN+rVV10", "program": "dft", "energy_above_hull_meV_per_atom": 0, "magnetic_order": "none"}, "notes_on_the_results": {"notes": ["The longitudinal e is largest in size along the lattice's [1 −1 0], at +0.04 C/m². Of that, +0.03 comes from the electrons with the atoms held, and +0.01 from the atoms' shifts.", "A plate's most nearly longitudinal thickness vibration has a coupling k² of under 0.1%, however the plate is cut. A shear thickness vibration's k² is under 0.1% in any cut.", "In a film that its substrate holds in the plane, the transverse coefficient e₃₁,f, which is the charge on its faces for a stretch in the plane, is up to 0.06 C/m² in size, with the film's normal along the lattice's [1 −1 0]. With that normal, e₃₁,f is −0.06 C/m² for a stretch along (x, y, z) = (0.50, 0.87, 0.00), against 0.00 for one across that. Of the −0.06, −0.04 comes from the electrons with the atoms held, and −0.02 from the atoms' shifts. The harvesting figure e₃₁,f²/ε is under 0.1 GPa.", "In size, the largest longitudinal d is 0.2 pC/N, along the lattice's [1 −1 0]. The largest voltage coefficient g of a plate with electrodes on its faces, which is d over the free crystal's permittivity, both along its normal, is 1.9 mV m/N, along the lattice's [1 −1 0]. The largest shear coefficient of any cut is 0.5 pC/N in size, with the field along a, and the shear in a plane that contains the field. The crystal isn't polar, so an equal pressure on all sides gives no polarisation.", "No total e here reaches 0.1 C/m², and two programs' values can differ by 0.02 C/m², so e and the figures that follow from it are rough.", "The lowest vibration at Γ, at 19 cm⁻¹, is too near zero to tell whether the crystal would distort.", "The remaining notes are on the crystal's structure and ground state.", "The crystal's relaxation began in space group P3m1 with 12 atoms in the primitive cell, and ended within 0.03 Å of the higher symmetry of space group P-6m2.", "At its size, the gap in r²SCAN+rVV10 is typically 20 to 40% too narrow, by our tests, and can be under half the real one."]}, "run_times": {"this_property": ["r²SCAN+rVV10 finite-difference Γ-point phonons with their ground state (12 atoms, 162 k-points): 67 s on 16 vCPUs (AMD EPYC).", "r²SCAN DFPT permittivity and Born charges with their ground state (12 atoms, 162 k-points, 162-point k-mesh for the density and further k-points of its own for the field's response): 25 s on 16 vCPUs (AMD EPYC).", "r²SCAN+rVV10 single point with Berry-phase polarisation, 3 runs (12 atoms, 242 k-points): 60 to 72 s each on 4 vCPUs (AMD EPYC), summing to 3.2 min.", "r²SCAN+rVV10 single point with Berry-phase polarisation, 2 runs (12 atoms, 242 k-points): 37 to 41 s each on 16 vCPUs (AMD EPYC).", "Together these used 58 vCPU-minutes."]}}